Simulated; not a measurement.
{"formula": "PtPb", "space_group": "P6_3/mmc", "property": "surface energy and work function", "of": {"face": "(1 0 -1 1)", "terminations": ["Pb, with Pt at 0.26 Å beneath it as cut", "Pt, with Pb at 1.29 Å beneath it as cut"]}, "method": {"name": "r²SCAN on a slab", "program": "dft", "known_error": "In our r²SCAN tests, work functions were 0.2 eV too low on average and up to 0.7 (37 faces of 16 crystals), and five elements' mean surface energies within 21% of measurement; compounds' are untested."}, "notes": ["The surface stress is rough: in our test on one face of a metal, it went from 0.8 to 1.9 N/m with the mesh and the thickness.", "The cut breaks 17.4 Pt–Pb (2.85 Å) and 3.5 Pt–Pt (2.76 Å) bonds per nm², for the two new faces together.", "The slab's two sides differ, so its energy and stress are their means, and any pair of numbers is in the order of the terminations.", "The slab is bare and stoichiometric. A learned potential (PET-OMat) chose its cut and starting positions, from which r²SCAN relaxed it, with its middle held. A reconstruction may have been missed, and no other thickness was tried.", "The values leave out spin–orbit coupling."], "caution": "The crystal's structure or ground state is in some doubt; see the notes after the results.", "structure": {"cell": {"a": 4.32, "c": 5.522}, "sites": [["Pt", "2a", 0, 0, 0], ["Pb", "2c", "1/3", "2/3", 0.25]], "relaxed_in": "r²SCAN", "starting_structure": "a calculated one from the Materials Project", "slab": {"atoms": 20, "thickness_A": 15.5, "surface_cell": {"a": 4.32, "b": 7.01, "gamma": 72.1}}}, "values": {"mean_surface_energy_J_per_m2": 0.96, "work_function_eV": [4.07, 4.59], "mean_tensile_surface_stress_averaged_over_directions_N_per_m": 0.7, "outer_atoms_move_out_from_slab_middle_A": [{"Pb": 0.09}, {"Pt": -0.31}]}, "ground_state": {"method": "r²SCAN", "program": "dft", "energy_above_hull_meV_per_atom": 0, "magnetic_order": "none"}, "notes_on_the_results": {"notes": ["Another cut of this face gives 0.91 J/m².", "The remaining notes are on the crystal's structure and ground state.", "Learned potentials relaxed some other structures of this formula and put them higher, and DFT didn't calculate them, so one may still be lower."]}, "run_times": {"this_property": ["The learned potential PET-OMat, first guess at the structure, which DFT may not use (4 atoms): 10 s on 4 vCPUs (AMD EPYC).", "The learned potential PET-OMat, screening and relaxations of candidate slabs, 3 runs (at most 112 atoms): from 30 s (1 face) to 1.8 min (13 faces) on 16 vCPUs (AMD EPYC), summing to 3.0 min.", "r²SCAN relaxation in a fixed cell (16 atoms, 63 k-points, cell with vacuum, 4 steps): 88 s on 4 vCPUs (Intel Xeon Platinum 8259CL).", "r²SCAN single point (16 atoms, 130 k-points, cell with vacuum): 20 s on 16 vCPUs (Intel Xeon).", "r²SCAN single point (4 atoms, 2,340 k-points): 31 s on 4 vCPUs (AMD EPYC 9R45).", "r²SCAN relaxation in a fixed cell, 4 runs (cell with vacuum): from 8 s (12 atoms, 81 k-points, 5 steps) to 87 s (40 atoms, 30 k-points, 5 steps) on 16 vCPUs (AMD EPYC), summing to 3.7 min.", "r²SCAN single point, 3 runs: from 13 s (4 atoms, 2,028 k-points) to 73 s (4 atoms, 2,184 k-points) on 4 vCPUs (AMD EPYC), summing to 2.0 min.", "r²SCAN single point, 5 runs: from 15 s (8 atoms, 1,248 k-points) to 79 s (40 atoms, 56 k-points, cell with vacuum) on 16 vCPUs (AMD EPYC), summing to 3.9 min.", "Together these used 3.2 vCPU-hours.", "These runs were for 5 cuts of its faces together."]}}